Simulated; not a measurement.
{"material": "amorphous Ta₄₃Hf₃₂Y₂₅ oxide", "family": "amorphous high-κ oxides", "design": {"base": "Ta", "second": "Hf", "second_percent": 32, "third": "Y", "third_percent": 25, "fourth": null, "fourth_percent": 0, "nitrogen": 0}, "nominal_atomic_percent": {"Hf": 10.36, "O": 67.64, "Ta": 13.92, "Y": 8.09}, "method": "One cell of this glass, which learned potentials quenched from the melt and DFT then relaxed. One cell's values scatter about the glass's. Springs kept the hot anions from pairing. So fast a quench leaves more disorder than a real glass has, and the composition may really crystallise or unmix. VASP then calculated the cells in r²SCAN+rVV10 at one k-point, without spin. A cell counts as relaxed if no force is over 0.15 eV/Å. A learned potential proposes how the ions follow a strain or a field, and directions in which it slides are pinned. That can leave one cell's modulus a fifth too high. The moduli are Voigt's averages, an upper bound. Neighbours are counted within 1.32 times the cation's usual distance to its three nearest anions, and their means are over the cations. The mean bond length averages each kind of bond's median. The formation energy is from the elements' crystals and molecules, whose runs had their own cutoff and k-meshes, with no correction. The electrons' responses are plain r²SCAN's. The spectrum is of independent electrons on a finer mesh, with the empty bands raised by HSE06's shift. Tauc's line is fitted where α is 30,000 to 200,000 per cm, and no gap is given where it ends well below the cells' lowest transitions. The index is at 633 nm, from ε∞ in a finite field, with that spectrum's dispersion.", "check_against_measurements": {"summary": "Against measurements on dense films and bulk glasses of oxides and oxynitrides, this method's mean error, and its root-mean-square error in a change, were: density 1% low and 5% (45 cases); Young's modulus 18% low and 21% (29 cases); index 1% high and 3% (34 cases); dielectric constant κ 3% low and 37% (76 cases); Tauc gap 13% low and 23% (31 cases, and 1 with no value). Over amorphous materials of all sorts, they were 1% high and 2% for 50 bond lengths, and 1% high and 13% for 53 coordination numbers. No formation energy or thermal conductivity was compared.", "properties": {"density": {"bar": "met", "least_change_taken_as_resolved": "12%"}, "Young's modulus": {"bar": "missed, with an error in a change of 21% (23% among films), against a bar of 11% and 64% for predicting no change", "least_change_taken_as_resolved": "26%"}, "refractive index": {"bar": "missed, with an error in a change of 4.1% among films, against a bar of 3.5% and 19% for predicting no change", "least_change_taken_as_resolved": "7%"}, "dielectric constant κ": {"bar": "missed, with an error in a change of 37% (45% among films), against a bar of 15% and 90% for predicting no change", "least_change_taken_as_resolved": "57%"}, "Tauc gap": {"bar": "missed, with an error in a change of 23%, against a bar of 9% and 39% for predicting no change", "least_change_taken_as_resolved": "26%"}, "mean bond length": {"bar": "missed, with an error in a change of 2.7% among films, against a bar of 2% and 22% for predicting no change", "least_change_taken_as_resolved": "4%"}, "mean coordination number": {"bar": "missed, with an error in a change of 13% (15% among films), against a bar of 10% and 69% for predicting no change", "least_change_taken_as_resolved": "17%"}}}, "atoms_in_the_cell": {"Hf": 10, "O": 67, "Ta": 14, "Y": 8}, "density_g_per_cm3": 7.743, "youngs_modulus_gpa": 110.889, "mean_coordination": 6.094, "mean_bond_length_angstrom": 2.106, "formation_energy_ev_per_atom": -3.455, "static_dielectric_constant": 18.228, "refractive_index": 2.063, "tauc_gap_ev": 5.052, "bulk_modulus_gpa": 105.519, "shear_modulus_gpa": 41.85, "electronic_dielectric_constant": 4.115, "hse06_gap_between_levels_at_gamma_ev": 4.95, "failures": [], "structure_from_the_learned_potential": {"cubic_cell_side_angstrom": 10.987, "positions_angstrom": {"Hf": [[0.037, 8.628, 9.429], [0.151, 1.53, 1.558], [7.158, 4.141, 8.855], [2.439, 0.41, 9.651], [2.297, 3.591, 4.265], [3.509, 3.724, 10.4], [4.584, 6.614, 8.896], [9.004, 0.9, 9.654], [8.136, 7.115, 10.288], [6.31, 2.155, 0.381]], "O": [[0.181, 4.08, 4.459], [1.751, 4.589, 10.896], [4.297, 1.79, 10.938], [1.683, 2.355, 2.737], [4.517, 7.208, 6.952], [4.898, 8.076, 10.213], [0.408, 10.526, 2.341], [9.876, 1.722, 3.265], [9.215, 7.435, 8.481], [8.127, 0.827, 7.773], [6.336, 5.238, 4.466], [8.329, 3.652, 4.991], [7.096, 6.595, 0.977], [6.91, 0.358, 10.577], [5.232, 10.685, 4.409], [4.174, 5.738, 10.954], [10.589, 1.738, 6.233], [1.929, 1.347, 0.473], [0.306, 4.155, 8.289], [3.778, 1.961, 3.999], [3.821, 4.759, 8.671], [5.898, 2.49, 8.32], [6.581, 1.748, 5.465], [4.684, 6.09, 2.453], [1.52, 0.493, 7.764], [0.303, 6.486, 9.606], [3.193, 10.816, 2.379], [2.009, 3.064, 6.242], [1.674, 8.048, 1.953], [9.653, 0.502, 0.558], [1.829, 0.205, 4.738], [3.712, 3.666, 1.596], [3.793, 8.553, 3.554], [5.478, 1.522, 2.152], [8.912, 6.259, 4.506], [1.333, 9.875, 10.193], [4.105, 4.24, 5.0], [10.465, 3.221, 0.723], [7.248, 8.891, 9.692], [6.236, 7.853, 4.106], [0.064, 5.853, 1.595], [8.672, 4.745, 7.499], [0.831, 8.695, 7.477], [6.222, 4.641, 7.018], [9.105, 9.396, 5.623], [7.601, 9.534, 3.058], [6.106, 10.179, 7.247], [7.513, 7.305, 6.246], [4.219, 10.58, 9.488], [2.725, 7.449, 8.777], [9.082, 5.247, 10.113], [5.729, 3.939, 10.514], [1.004, 8.778, 4.596], [10.667, 1.798, 9.119], [9.655, 8.273, 0.056], [3.29, 9.653, 6.287], [5.481, 9.63, 1.288], [7.964, 2.656, 10.072], [2.3, 6.724, 5.704], [9.756, 10.076, 8.777], [10.791, 6.268, 6.414], [2.193, 5.445, 3.503], [4.221, 1.25, 6.735], [2.52, 2.496, 8.945], [6.626, 6.088, 9.241], [6.662, 3.797, 1.86], [9.786, 8.132, 3.273]], "Ta": [[5.642, 9.747, 10.395], [2.635, 7.99, 6.989], [6.374, 1.025, 7.137], [8.283, 8.145, 4.426], [7.583, 5.424, 5.802], [5.745, 5.338, 1.15], [10.267, 5.767, 8.043], [9.927, 2.766, 4.767], [3.47, 1.677, 1.892], [3.623, 0.266, 5.287], [0.909, 2.388, 7.776], [5.518, 9.336, 3.162], [10.85, 4.922, 0.072], [1.856, 9.486, 3.055]], "Y": [[4.167, 3.463, 7.049], [5.874, 3.063, 3.881], [0.278, 6.55, 4.22], [0.261, 10.33, 6.137], [2.541, 6.088, 1.484], [8.016, 9.174, 7.589], [4.366, 6.467, 4.652], [9.432, 9.613, 1.733]]}}, "structure_relaxed_by_dft": {"cubic_cell_side_angstrom": 10.938, "positions_angstrom": {"Hf": [[0.036, 8.535, 9.364], [0.181, 1.507, 1.571], [7.177, 4.162, 8.831], [2.249, 0.396, 9.602], [2.283, 3.604, 4.22], [3.535, 3.695, 10.329], [4.564, 6.573, 8.814], [9.025, 0.883, 9.595], [8.115, 7.073, 10.285], [6.36, 2.158, 0.401]], "O": [[0.154, 4.048, 4.431], [1.765, 4.52, 10.843], [4.367, 1.83, 10.937], [1.709, 2.332, 2.731], [4.504, 7.158, 6.878], [4.918, 8.079, 10.046], [0.449, 10.478, 2.298], [9.859, 1.653, 3.278], [9.18, 7.373, 8.417], [8.076, 0.838, 7.706], [6.287, 5.25, 4.419], [8.192, 3.597, 4.894], [7.101, 6.578, 1.021], [6.909, 0.394, 10.469], [5.254, 10.615, 4.448], [4.173, 5.716, 10.87], [10.503, 1.784, 6.248], [1.976, 1.354, 0.496], [0.236, 4.069, 8.326], [3.79, 1.965, 4.016], [3.834, 4.698, 8.599], [5.833, 2.479, 8.419], [6.356, 1.808, 5.658], [4.631, 6.101, 2.409], [1.484, 0.468, 7.649], [0.336, 6.419, 9.525], [3.27, 10.771, 2.449], [2.009, 3.071, 6.209], [1.596, 7.986, 1.989], [9.595, 0.511, 0.562], [1.811, 0.19, 4.708], [3.74, 3.669, 1.621], [3.767, 8.528, 3.478], [5.525, 1.499, 2.184], [8.849, 6.253, 4.493], [1.221, 9.8, 10.233], [4.085, 4.249, 4.948], [10.399, 3.184, 0.75], [7.34, 8.838, 9.747], [6.188, 7.867, 3.967], [0.028, 5.816, 1.536], [8.649, 4.7, 7.39], [0.816, 8.645, 7.416], [6.205, 4.597, 7.004], [8.973, 9.399, 5.596], [7.553, 9.564, 2.996], [5.988, 10.124, 7.9], [7.4, 7.304, 6.18], [4.011, 10.574, 9.54], [2.707, 7.397, 8.714], [9.034, 5.183, 10.001], [5.776, 3.952, 10.491], [0.974, 8.735, 4.597], [10.789, 1.666, 9.194], [9.681, 8.179, 0.047], [3.319, 9.566, 6.195], [5.479, 9.639, 1.14], [8.001, 2.65, 9.981], [2.287, 6.668, 5.625], [9.717, 10.014, 8.676], [10.782, 6.209, 6.349], [2.145, 5.424, 3.426], [4.133, 1.155, 6.817], [2.529, 2.47, 8.89], [6.622, 6.091, 9.188], [6.668, 3.8, 1.879], [9.71, 8.114, 3.242]], "Ta": [[5.627, 9.77, 10.135], [2.605, 7.944, 6.91], [6.25, 1.014, 7.326], [8.183, 8.151, 4.372], [7.53, 5.411, 5.757], [5.735, 5.32, 1.155], [10.225, 5.725, 7.975], [9.836, 2.751, 4.742], [3.517, 1.68, 1.882], [3.616, 0.29, 5.25], [0.929, 2.376, 7.715], [5.477, 9.393, 3.024], [10.807, 4.847, 0.026], [1.879, 9.434, 3.076]], "Y": [[4.18, 3.417, 6.969], [5.89, 3.058, 3.904], [0.254, 6.541, 4.133], [0.201, 10.289, 6.108], [2.519, 6.083, 1.429], [7.96, 9.088, 7.6], [4.343, 6.479, 4.588], [9.411, 9.562, 1.678]]}}, "run_times": ["melt and quench on the learned potential PET-MAD-S 1.6 (with VASP's single points, to correct its pressure), 6 runs (99 to 102 atoms): 6,989 to 10,117 s each on 4 vCPUs (AMD EPYC).", "r²SCAN+rVV10 relaxation in VASP, 6 runs (99 to 102 atoms): 464 to 1,218 s each on 16 vCPUs (AMD EPYC).", "r²SCAN response to a field in VASP, 4 runs (99 to 102 atoms): 981 to 2,486 s each on 16 vCPUs (AMD EPYC, Intel Xeon).", "r²SCAN+rVV10 force constants in VASP, 4 runs (99 to 102 atoms): 597 to 1,178 s each on 16 vCPUs (AMD EPYC, Intel Xeon).", "r²SCAN+rVV10 elastic constants in VASP, 6 runs (99 to 102 atoms): 809 to 1,599 s each on 16 vCPUs (AMD EPYC, Intel Xeon).", "HSE06 levels in VASP, 4 runs (99 to 102 atoms): 233 to 388 s each on 16 vCPUs (AMD EPYC, Intel Xeon).", "r²SCAN optical spectrum in VASP, 4 runs (99 to 102 atoms): 567 to 1,262 s each on 16 vCPUs (AMD EPYC, Intel Xeon)."]}